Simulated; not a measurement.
{"property": "core-level binding energies and their shifts (XPS)", "surface": "Ru(0001), with a quarter layer of O in hcp hollows (2×2)", "species": "What this step leaves on the surface.", "step": "Dissociative adsorption, on Ru(0001), with a quarter layer of O in hcp hollows (2×2): Hf(NMe₂)₄ dissociates at its bond to NMe₂", "equation": "Hf(NMe₂)₄ → Hf(NMe₂)₃* + NMe₂*", "notation": "A star marks what is bound to the surface. NMe₂ is dimethylamido.", "molecules": ["Hf(NMe₂)₄, tetrakis(dimethylamido)hafnium (TDMAH)"], "structure_from": "r²SCAN+rVV10 in our DFT code relaxed it, after a search with a learned potential. In that functional the step's energy is -3.55 eV, where a negative one is downhill. That doesn't show that the step occurs, and the product may have lower forms.", "series": ["Core levels after a step on several surfaces: Hf(NMe₂)₄ dissociates at its bond to NMe₂, changing the surface", "Core levels after a step on Ru(0001), with a quarter layer of O in hcp hollows (2×2): M(NMe₂)₄ dissociates at its bond to NMe₂, changing the central atom M", "Core levels after a step on Ru(0001), with a quarter layer of O in hcp hollows (2×2): HfL₄ dissociates at its bond to L, changing the ligand L"], "slab": "The slab was cut from the bulk crystal, with 4 atomic layers. The lowest 2 are held at the bulk's places. Here its cell has 64 Ru, 4 O, Hf, 8 C, 4 N and 24 H in all, on 1.01 nm², which makes 0.99 of the added species per nm².", "definition": "A binding energy is the energy that takes one electron out of that atom's core shell, with the other electrons relaxed and the nuclei held, as in the main line of an X-ray photoelectron spectrum (XPS). It counts from the Fermi level. For a shift from a gas, the clean face's work function is added. A shift is this line less the other, so that a positive one is a higher binding energy. Its initial-state part is the change in the depth of the shell's Kohn–Sham level without a hole, and its final-state part is the rest, which is negative where the hole is better screened. Satellites, multiplets and vibrations are left out.", "method": "Plane-wave PAW DFT in VASP 6.6.1, in r²SCAN, RPBE and PBEsol, all on that one structure, with a cutoff of 450 eV, real-space projectors, Gaussian smearing of 0.15 eV, a shifted 3×3 mesh, and the Coulomb kernel cut off across the vacuum. The PAW files are Ru, O, Hf_sv_GW, C, N_GW and H. Each energy is the difference of two self-consistent total energies, with and without the hole (ΔSCF). The hole is spherical and has no spin, and the rest of the core is frozen. The runs have no spin. The electron goes to the Fermi level. Our own classical correction, for a charge and its mirror image with the calculated dipole, takes out the repulsion of the hole's periodic images. Charges are Bader's, from critic2, and count the hole's own. They're only a rough guide to a shift, since a hole makes its atom's basin swell, and the border between two atoms of one element moves easily. So a species' gain of Bader electrons overstates what the hole draws from the slab, most of all where its atom is bonded to the surface. A bond here is a distance within about 0.4 Å of the sum of two covalent radii.", "scale": "The calculation gives only differences, so each functional is made to match one measured line of each element, which no shift depends on: Hf 4f7/2 at 14.2 eV from the Fermi level in hafnium (as given by the X-Ray Data Booklet); N 1s at 405.52 eV in NH3 gas (as given by Jana and Herbert, 2023); C 1s at 290.84 eV in CH4 gas (as given by Wang and Chong, 2025); Ru 3d5/2 at 280 eV from the Fermi level in ruthenium (as given by the X-Ray Data Booklet); O 1s at 539.9 eV in H2O gas (as given by Ozaki et al., 2016).", "known_errors": "Our lab check was on faces of metals, clean and with atoms or small molecules. r²SCAN missed 19 measured shifts of the substrate's own top atoms by 0.07 eV on average, or 20% of their mean size (RPBE by 0.06 eV and PBEsol by 0.06 eV), and by 0.1 at most, and had the right sign in 15 of the 15 of 0.2 eV or more. It missed 34 binding energies by 0.20 eV on average, or 0.05% (RPBE by 0.26 eV and PBEsol by 0.27 eV), and by 0.7 at most. In a change of those from one species or surface to another it missed by 0.29 eV, or 23% of the changes' mean size. That met our own marks. It had no case like this one, with such a species on this sort of substrate, so these values' errors may be larger. A transition metal's own line in a compound is less sure: r²SCAN missed 6 measured shifts of Ti, Cr, Fe and Co between gases by 0.45 eV on average, or 18% (HSE06 by 0.30 eV). The scale of Hf is set in a metallic crystal, and carries over to other materials less well. On such scales r²SCAN's binding energies of gases were off from measurements by -0.1 to +0.1 eV for Sn, -1.2 to -0.3 eV for Ti, -1.1 to -0.3 eV for Cr, +0.3 to +0.4 eV for Fe and +0.2 to +0.9 eV for Co (at most 0.3%), and no other element was tested. A distance between such a line and another element's has that error too, and shifts between like compounds should be surer. On the molecules by which we chose the PAW files, r²SCAN's shifts differed on average from those of all-electron PySCF, whose whole core relaxes, by 0.04 eV for Hf (2%; 3 molecules; 0.25 eV in the final-state part alone), 0.04 eV for N (1%; 8 molecules; 0.02 eV in the final-state part alone), 0.05 eV for C (1%; 10 molecules; 0.03 eV in the final-state part alone), 0.34 eV for Ru (5%; 3 molecules; 0.07 eV in the final-state part alone) and 0.03 eV for O (2%; 8 molecules; 0.05 eV in the final-state part alone). In tests on Al, Cu or Ru, a line moved by 0.02 eV on average and 0.07 at most with the holes twice as far apart, at the same coverage (6 holes, in PBEsol); by 0.01 eV on average and 0.02 at most with a finer k-mesh (6 holes, in PBEsol); by 0.04 eV on average and 0.14 at most with a cutoff of 600 eV and exact projectors (6 holes, in r²SCAN). At the top of a tall species the holes' distance moved one by 0.11 eV. No thicker slab of a metal was tested. No shift of a surface species from a free molecule was checked against measurements, and such a one also has the error of the face's vacuum level. The lines are for this coverage, and include the field of the species in the other cells. In three PBEsol tests outside metals, a quarter of the coverage moved a line by 0.14 to 0.37 eV, or 14 to 27% of the species' change to the vacuum level. A line also depends on its structure: bonds 0.02 Å shorter moved one molecule's Hf 4f by 0.22 eV.", "not_calculated": "The lines of 1 further sort of atom in or beside the species.", "substrate": {"about": "Its own lines are of a hole in a supercell of 96 atoms of the bulk crystal, at the slab's calculated lattice. The scales' crystals have lattices of their own, so even a pure metal's line can differ a little from the one that sets its scale.", "binding_energy_eV": {"Ru 3d5/2": {"r²SCAN": 279.99, "RPBE": 280.0, "PBEsol": 279.99}}, "clean_face's_work_function_eV": {"r²SCAN": 5.21, "RPBE": 5.02, "PBEsol": 5.3}, "work_function_with_the_species_in_r²SCAN_eV": 3.71}, "lines": [{"line": "Hf 4f7/2", "atom": "Hf1", "which_is": "Hf in C6H18HfN3, bonded to 3 N, and to O and 2 Ru of the surface", "atoms_like_it_with_itself": 1, "bond_lengths_ang": {"N": [2.05, 2.06, 2.13], "surface O": [2.12], "surface Ru": [2.74, 3.41]}, "height_over_the_clean_face's_outermost_heavy_atom_ang": 1.4, "binding_energy_eV": {"r²SCAN": 15.09, "RPBE": 15.0, "PBEsol": 14.86}, "shifts": [{"from": "free Hf(NMe2)4's Hf bonded to 4 N", "eV": {"r²SCAN": 0.11, "RPBE": 0.01, "PBEsol": 0.24}, "initial-state_part_in_r²SCAN_eV": 2.28, "final-state_part_in_r²SCAN_eV": -2.17}], "in_r²SCAN": {"bader_charge_without_and_with_the_hole_e": [2.26, 2.12], "species'_gain_of_bader_electrons_with_the_hole": 0.91, "correction_for_the_hole's_images_already_included_eV": -0.01}}, {"line": "N 1s", "atom": "N2", "which_is": "N in C2H6N, bonded to 2 C, and to 2 Ru of the surface", "atoms_like_it_with_itself": 1, "bond_lengths_ang": {"C": [1.46, 1.47], "surface Ru": [2.09, 2.11]}, "height_over_the_clean_face's_outermost_heavy_atom_ang": 0.6, "binding_energy_eV": {"r²SCAN": 398.55, "RPBE": 398.63, "PBEsol": 398.82}, "shifts": [{"from": "free Hf(NMe2)4's N bonded to 2 C and Hf", "eV": {"r²SCAN": 0.8, "RPBE": 0.75, "PBEsol": 1.0}, "initial-state_part_in_r²SCAN_eV": 3.59, "final-state_part_in_r²SCAN_eV": -2.79}], "in_r²SCAN": {"bader_charge_without_and_with_the_hole_e": [-1.05, -1.11], "species'_gain_of_bader_electrons_with_the_hole": 0.74, "correction_for_the_hole's_images_already_included_eV": -0.01}}, {"line": "C 1s", "atom": "C3", "which_is": "C in C2H6N, bonded to 3 H and N", "atoms_like_it_with_itself": 1, "bond_lengths_ang": {"H": [1.09, 1.09, 1.1], "N": [1.47]}, "height_over_the_clean_face's_outermost_heavy_atom_ang": 1.6, "binding_energy_eV": {"r²SCAN": 285.24, "RPBE": 285.24, "PBEsol": 285.21}, "shifts": [{"from": "free Hf(NMe2)4's C bonded to 3 H and N (the mean of 8 such atoms, at 290.92 eV in r²SCAN, which lie from 290.85 to 290.98)", "eV": {"r²SCAN": -0.46, "RPBE": -0.58, "PBEsol": -0.38}, "initial-state_part_in_r²SCAN_eV": 1.72, "final-state_part_in_r²SCAN_eV": -2.18}], "in_r²SCAN": {"bader_charge_without_and_with_the_hole_e": [0.36, -0.79], "species'_gain_of_bader_electrons_with_the_hole": 0.58, "correction_for_the_hole's_images_already_included_eV": -0.02}}, {"line": "C 1s", "atom": "C4", "which_is": "C in C2H6N, bonded to 3 H and N", "atoms_like_it_with_itself": 1, "bond_lengths_ang": {"H": [1.1, 1.1, 1.12], "N": [1.46]}, "height_over_the_clean_face's_outermost_heavy_atom_ang": 1.4, "binding_energy_eV": {"r²SCAN": 285.32, "RPBE": 285.29, "PBEsol": 285.27}, "shifts": [{"from": "free Hf(NMe2)4's C bonded to 3 H and N (the mean of 8 such atoms, at 290.92 eV in r²SCAN, which lie from 290.85 to 290.98)", "eV": {"r²SCAN": -0.38, "RPBE": -0.53, "PBEsol": -0.32}, "initial-state_part_in_r²SCAN_eV": 2.27, "final-state_part_in_r²SCAN_eV": -2.65}], "in_r²SCAN": {"bader_charge_without_and_with_the_hole_e": [0.34, -0.77], "species'_gain_of_bader_electrons_with_the_hole": 0.61, "correction_for_the_hole's_images_already_included_eV": -0.01}}, {"line": "N 1s", "atom": "N5", "which_is": "N in C6H18HfN3, bonded to 2 C and Hf, and to Ru of the surface", "atoms_like_it_with_itself": 1, "bond_lengths_ang": {"C": [1.47, 1.48], "Hf": [2.13], "surface Ru": [2.35]}, "height_over_the_clean_face's_outermost_heavy_atom_ang": 1.3, "binding_energy_eV": {"r²SCAN": 398.19, "RPBE": 398.25, "PBEsol": 398.4}, "shifts": [{"from": "free Hf(NMe2)4's N bonded to 2 C and Hf", "eV": {"r²SCAN": 0.44, "RPBE": 0.37, "PBEsol": 0.57}, "initial-state_part_in_r²SCAN_eV": 2.69, "final-state_part_in_r²SCAN_eV": -2.25}], "in_r²SCAN": {"bader_charge_without_and_with_the_hole_e": [-1.21, -1.18], "species'_gain_of_bader_electrons_with_the_hole": 0.59, "correction_for_the_hole's_images_already_included_eV": -0.03}}, {"line": "N 1s", "atom": "N6", "which_is": "N in C6H18HfN3, bonded to 2 C and Hf", "atoms_like_it_with_itself": 2, "bond_lengths_ang": {"C": [1.45, 1.45], "Hf": [2.06]}, "height_over_the_clean_face's_outermost_heavy_atom_ang": 3.0, "doubt": "With a hole in every cell the work function is under 2 eV, so the species probably draws too many electrons. In one such test, putting the holes twice as far apart cut those by 30%, and the line by 0.11 eV.", "binding_energy_eV": {"r²SCAN": 397.67, "RPBE": 397.74, "PBEsol": 397.88}, "shifts": [{"from": "free Hf(NMe2)4's N bonded to 2 C and Hf", "eV": {"r²SCAN": -0.08, "RPBE": -0.14, "PBEsol": 0.05}, "initial-state_part_in_r²SCAN_eV": 1.6, "final-state_part_in_r²SCAN_eV": -1.68}], "in_r²SCAN": {"bader_charge_without_and_with_the_hole_e": [-1.27, -1.18], "species'_gain_of_bader_electrons_with_the_hole": 0.62, "range_of_the_like_atoms'_initial-state_shifts_from_this_one_eV": [0.0, 0.11], "correction_for_the_hole's_images_already_included_eV": -0.14}}, {"line": "C 1s", "atom": "C7", "which_is": "C in C6H18HfN3, bonded to 3 H and N", "atoms_like_it_with_itself": 6, "bond_lengths_ang": {"H": [1.09, 1.1, 1.11], "N": [1.44]}, "height_over_the_clean_face's_outermost_heavy_atom_ang": 2.3, "binding_energy_eV": {"r²SCAN": 285.2, "RPBE": 285.21, "PBEsol": 285.14}, "shifts": [{"from": "free Hf(NMe2)4's C bonded to 3 H and N (the mean of 8 such atoms, at 290.92 eV in r²SCAN, which lie from 290.85 to 290.98)", "eV": {"r²SCAN": -0.5, "RPBE": -0.62, "PBEsol": -0.45}, "initial-state_part_in_r²SCAN_eV": 1.4, "final-state_part_in_r²SCAN_eV": -1.9}], "in_r²SCAN": {"bader_charge_without_and_with_the_hole_e": [0.33, -0.76], "species'_gain_of_bader_electrons_with_the_hole": 0.52, "range_of_the_like_atoms'_initial-state_shifts_from_this_one_eV": [-0.07, 0.14], "correction_for_the_hole's_images_already_included_eV": -0.06}}, {"line": "Ru 3d5/2", "atom": "Ru8", "which_is": "surface Ru bonded to O and 9 Ru, and to N of the species", "atoms_like_it_with_itself": 2, "bond_lengths_ang": {"O": [2.1], "Ru": "2.53 to 2.85", "species N": [2.11]}, "height_over_the_clean_face's_outermost_heavy_atom_ang": -1.0, "binding_energy_eV": {"r²SCAN": 280.23, "RPBE": 280.21, "PBEsol": 280.22}, "shifts": [{"from": "the substrate's own line", "eV": {"r²SCAN": 0.24, "RPBE": 0.21, "PBEsol": 0.23}, "initial-state_part_in_r²SCAN_eV": 0.24, "final-state_part_in_r²SCAN_eV": 0.0}], "in_r²SCAN": {"bader_charge_without_and_with_the_hole_e": [0.34, 0.04], "range_of_the_like_atoms'_initial-state_shifts_from_this_one_eV": [0.0, 0.08], "correction_for_the_hole's_images_already_included_eV": 0.0}}, {"line": "O 1s", "atom": "O9", "which_is": "surface O bonded to 3 Ru, and to Hf of the species", "atoms_like_it_with_itself": 1, "bond_lengths_ang": {"Ru": [2.08, 2.1, 2.1], "species Hf": [2.12]}, "height_over_the_clean_face's_outermost_heavy_atom_ang": 0.2, "binding_energy_eV": {"r²SCAN": 530.69, "RPBE": 530.75, "PBEsol": 531.01}, "in_r²SCAN": {"bader_charge_without_and_with_the_hole_e": [-1.05, -0.74], "correction_for_the_hole's_images_already_included_eV": 0.0}}, {"line": "Ru 3d5/2", "atom": "Ru10", "which_is": "surface Ru bonded to H and 9 Ru", "atoms_like_it_with_itself": 1, "bond_lengths_ang": {"H": [2.0], "Ru": "2.54 to 2.73"}, "height_over_the_clean_face's_outermost_heavy_atom_ang": -1.2, "binding_energy_eV": {"r²SCAN": 279.51, "RPBE": 279.53, "PBEsol": 279.56}, "shifts": [{"from": "the substrate's own line", "eV": {"r²SCAN": -0.49, "RPBE": -0.46, "PBEsol": -0.43}, "initial-state_part_in_r²SCAN_eV": -0.45, "final-state_part_in_r²SCAN_eV": -0.04}], "in_r²SCAN": {"bader_charge_without_and_with_the_hole_e": [0.0, -0.28], "correction_for_the_hole's_images_already_included_eV": 0.0}}, {"line": "Ru 3d5/2", "atom": "Ru11", "which_is": "surface Ru bonded to O and 9 Ru, and to Hf of the species", "atoms_like_it_with_itself": 2, "bond_lengths_ang": {"O": [2.08], "Ru": "2.54 to 2.83", "species Hf": [2.74]}, "height_over_the_clean_face's_outermost_heavy_atom_ang": -1.2, "binding_energy_eV": {"r²SCAN": 279.9, "RPBE": 279.91, "PBEsol": 279.9}, "shifts": [{"from": "the substrate's own line", "eV": {"r²SCAN": -0.09, "RPBE": -0.09, "PBEsol": -0.09}, "initial-state_part_in_r²SCAN_eV": -0.09, "final-state_part_in_r²SCAN_eV": 0.0}], "in_r²SCAN": {"bader_charge_without_and_with_the_hole_e": [-0.05, -0.32], "range_of_the_like_atoms'_initial-state_shifts_from_this_one_eV": [0.0, 0.17], "correction_for_the_hole's_images_already_included_eV": 0.0}}], "agreement_of_the_functionals": {"shifts_whose_sign_they_agree_on": 7, "shifts_whose_sign_they_disagree_on": 0, "other_shifts_within_0.1_eV_of_zero_in_one_or_more": 3, "their_mean_span": "0.15 eV, or 43% of the shifts' mean size"}, "clean_face's_top_atoms'_binding_energies_in_r²SCAN_eV": ["O bonded to 3 Ru, 0.0 Å deep: 530.12", "Ru bonded to O and 9 Ru, 1.1 Å deep: 280.10", "Ru bonded to 9 Ru, 1.2 Å deep: 279.49", "Ru bonded to 12 Ru, 3.2 Å deep: 280.20"], "structure": {"about": "In Å, with z along the outward normal. The atoms with lines are numbered, and the rest of the species and the slab's nearest atoms follow.", "cell_ang": [[10.788, 0.0, 0.0], [-5.394, 9.343, 0.0], [0.0, 0.0, 23.0]], "atoms": ["Hf1 0.00 0.00 0.00", "N2 0.35 4.23 -0.79", "C3 1.16 4.93 0.21", "C4 -0.76 3.63 -0.07", "N5 1.24 -1.72 -0.14", "N6 0.86 0.95 1.61", "C7 -2.68 -1.36 0.86", "Ru8 1.13 3.11 -2.40", "O9 1.06 1.37 -1.22", "Ru10 -1.58 3.00 -2.68", "Ru11 -0.28 0.67 -2.64", "H 1.43 4.25 1.02", "H 2.08 5.33 -0.23", "H 0.59 5.77 0.63", "H -1.40 4.40 0.38", "H -0.38 2.96 0.71", "H -1.44 2.98 -0.68", "C 0.45 0.66 2.98", "C 2.10 1.70 1.63", "H 0.28 1.59 3.55", "H -0.47 0.07 3.00", "H 1.23 0.10 3.52", "H 2.39 2.02 0.63", "H 2.93 1.11 2.06", "H 2.01 2.60 2.27", "C -2.58 0.94 1.43", "N -1.86 -0.18 0.86", "H -3.45 1.22 0.81", "H -1.94 1.82 1.53", "H -2.95 0.69 2.43", "H -2.13 -2.24 0.53", "H -3.08 -1.56 1.87", "H -3.55 -1.26 0.18", "C 0.80 -2.97 0.51", "C 2.54 -1.37 0.47", "H -0.18 -3.28 0.17", "H 1.51 -3.78 0.30", "H 0.77 -2.83 1.60", "H 2.94 -0.44 0.04", "H 2.42 -1.22 1.55", "H 3.27 -2.16 0.30", "Ru -0.16 5.30 -2.52", "Ru 2.51 0.66 -2.57", "O -1.63 6.14 -1.45", "O 3.82 6.13 -1.42", "Ru 1.12 -1.67 -2.49", "O 6.50 1.45 -1.43", "Ru 2.44 5.34 -2.63", "Ru -0.25 -0.88 -4.66", "Ru -1.59 1.43 -4.69", "Ru -2.96 3.81 -4.66", "Ru -0.19 3.81 -4.68", "Ru -2.86 0.63 -2.56", "Ru -1.59 -1.57 -2.57", "Ru 1.13 1.47 -4.72", "Ru 3.80 3.01 -2.66", "Ru 2.43 3.79 -4.67", "Ru -4.29 3.10 -2.57", "Ru -3.02 5.30 -2.59", "Ru -5.55 5.29 -2.57", "Ru -4.28 -1.64 -2.66", "Ru 3.82 -1.56 -2.57", "Ru 5.07 0.63 -2.56"]}, "run_times": ["the ground state of a slab in VASP, in PBEsol and then RPBE and then r²SCAN (105 atoms): 1,785 s on 16 vCPUs (Intel Xeon).", "a core hole of a slab in VASP, in PBEsol and then RPBE and then r²SCAN, 11 runs (105 atoms): 1,740 to 3,451 s each on 16 vCPUs (AMD EPYC, Intel Xeon)."]}